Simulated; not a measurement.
{"formula": "TaMn", "space_group": "Pm-3m", "property": "Bader charges", "method": {"name": "r²SCAN, with Bader's analysis of the density", "program": "our DFT code", "known_error": "In our tests on over 100 crystals, our DFT code's and VASP's mean charges of an element differed by 0.01 e in the median, and by about 0.3 e at most, in perchlorates, where our DFT code's match a calculation with all the electrons."}, "notes": ["A Bader charge is not an oxidation state: in a salt it's usually smaller, and in an alloy it also counts how the atoms share the space.", "Our own script averages the atoms' charges, and gives any maximum of the density on a bond between two like atoms of a non-metal or metalloid to those atoms.", "Electrons between the atoms, as in an electride, count as an atom's unless the density has a maximum there.", "The values leave out spin–orbit coupling."], "values": {"mean_charges_e": {"Ta": 0.75, "Mn": -0.75}, "mean_basin_volumes_Å3": {"Ta": 14.5, "Mn": 13.8}}, "structure": {"cell": {"a": 3.045}, "sites": [["Ta", "1a", 0, 0, 0], ["Mn", "1b", 0.5, 0.5, 0.5]], "relaxed_in": "r²SCAN", "starting_structure": "a calculated one, made by putting other elements into a structure from the Materials Project or the Crystallography Open Database and relaxing it with the learned potential PET-OMat"}, "ground_state": {"method": "r²SCAN", "program": "our DFT code", "energy_above_hull_meV_per_atom": 0, "magnetic_order": "none"}, "run_times": {"this_property": ["Our DFT code, r²SCAN single point with Bader charges (2 atoms, 8,788 k-points): 8 s on 4 vCPUs (AMD EPYC)."]}}